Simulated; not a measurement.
{"series": "Responses to fields and strains: Fluorite oxides with 2 Ba on cation sites and 2 anion vacancies, in a cell of 32 formula units, as a (001) film at 0% strain", "what_changes": "the host", "about": "These values are gathered from the members' own records, and the series may have further members that aren't given here. A pair of members is compared in the methods that have both. The methods disagree on it if two put it in opposite orders, each by more than any stated margin, and it's otherwise too close to tell if one is within that margin. Signs are counted likewise. A percentage is null where the mean size is within the margin. Agreement between methods doesn't show that they're right.", "quantities": [{"quantity": "the polar phase's static permittivity normal to the film", "methods_and_checks": ["DFT, for one domain at 0 K, from structures that the learned potential PET-MAD proposed. Each functional has its own relaxations. Against measurements, the static permittivity of stress-free cells in r²SCAN+rVV10 had errors of −31 to +145% (8 values) in HfO2 and its alloys and −11 to +27% (6 values) in ZrO2 and its alloys."], "members": [{"member": "Hf0.5Zr0.5O2", "r²SCAN+rVV10": 25.9, "r²SCAN": 26.8, "PBEsol": 26.9, "LDA": 25.3}, {"member": "HfO2", "r²SCAN+rVV10": 23.2, "r²SCAN": 24.1, "PBEsol": 24.3, "LDA": 22.9}, {"member": "ZrO2", "r²SCAN+rVV10": 29.1, "r²SCAN": 30.5, "PBEsol": 30.3, "LDA": 28.3}], "agreement": {"margin": 0.3, "all methods": {"on_each_member's_sign": {"agree": 3, "disagree": 0}, "on_each_pair's_order": {"agree": 3, "disagree": 0}}, "r²SCAN against r²SCAN+rVV10": {"on_each_member's_sign": {"agree": 3, "disagree": 0}, "on_each_pair's_order": {"agree": 3, "disagree": 0}, "mean_difference": 1.07, "mean_absolute_difference_as_percent_of_the_mean_size": 4.1, "mean_absolute_difference_in_changes_between_members_as_percent_of_their_mean_size": 8.5}, "PBEsol against r²SCAN+rVV10": {"on_each_member's_sign": {"agree": 3, "disagree": 0}, "on_each_pair's_order": {"agree": 3, "disagree": 0}, "mean_difference": 1.1, "mean_absolute_difference_as_percent_of_the_mean_size": 4.2, "mean_absolute_difference_in_changes_between_members_as_percent_of_their_mean_size": 3.4}, "LDA against r²SCAN+rVV10": {"on_each_member's_sign": {"agree": 3, "disagree": 0}, "on_each_pair's_order": {"agree": 3, "disagree": 0}, "mean_difference": -0.567, "mean_absolute_difference_as_percent_of_the_mean_size": 2.2, "mean_absolute_difference_in_changes_between_members_as_percent_of_their_mean_size": 8.5}}}, {"quantity": "the polar phase's e33, in C/m²", "methods_and_checks": ["DFT, for one domain at 0 K, from structures that the learned potential PET-MAD proposed. Each functional has its own relaxations. Signs are for an axis along the polarisation, as counted from the fluorite structure. This quantity wasn't checked against measurements in HfO2 or ZrO2."], "members": [{"member": "Hf0.5Zr0.5O2", "r²SCAN": -1.4, "PBEsol": -1.51, "LDA": -1.77}, {"member": "HfO2", "r²SCAN": -1.36, "PBEsol": -1.43, "LDA": -1.61}, {"member": "ZrO2", "r²SCAN": -1.55, "PBEsol": -1.67, "LDA": -1.95}]}, {"quantity": "the polar phase's d33 with its plane clamped, in pm/V", "methods_and_checks": ["DFT, for one domain at 0 K, from structures that the learned potential PET-MAD proposed. Each functional has its own relaxations. Signs are for an axis along the polarisation, as counted from the fluorite structure. This quantity wasn't checked against measurements in HfO2 or ZrO2."], "members": [{"member": "Hf0.5Zr0.5O2", "PBEsol": -4.81, "LDA": -5.45}, {"member": "HfO2", "r²SCAN": -3.94, "PBEsol": -4.34, "LDA": -4.7}, {"member": "ZrO2", "r²SCAN": -4.94, "PBEsol": -5.48, "LDA": -6.18}]}, {"quantity": "the tetragonal phase's static permittivity normal to the film, with its fourfold axis in the film's plane", "methods_and_checks": ["DFT, for one domain at 0 K, from structures that the learned potential PET-MAD proposed. Each functional has its own relaxations. Against measurements, the static permittivity of stress-free cells in r²SCAN+rVV10 had errors of −31 to +145% (8 values) in HfO2 and its alloys and −11 to +27% (6 values) in ZrO2 and its alloys."], "members": [{"member": "Hf0.5Zr0.5O2", "note": "In every method the tetragonal cell has distorted with the cell's own period, and only 31 to 40% of the Hf and Zr that could have eight bonds keep them. That can halve its permittivity.", "r²SCAN+rVV10": 30.9, "r²SCAN": 32.3, "PBEsol": 32.1, "LDA": 30.2}, {"member": "HfO2", "note": "In every method the tetragonal cell has distorted with the cell's own period, and only 31 to 36% of the Hf and Zr that could have eight bonds keep them. That can halve its permittivity.", "r²SCAN+rVV10": 28.9, "r²SCAN": 30.4, "PBEsol": 30.6, "LDA": 28.8}], "agreement": {"margin": 0.3, "all methods": {"on_each_member's_sign": {"agree": 2, "disagree": 0}, "on_each_pair's_order": {"agree": 1, "disagree": 0}}, "r²SCAN against r²SCAN+rVV10": {"on_each_member's_sign": {"agree": 2, "disagree": 0}, "on_each_pair's_order": {"agree": 1, "disagree": 0}, "mean_difference": 1.45, "mean_absolute_difference_in_changes_between_members_as_percent_of_their_mean_size": 5.0}, "PBEsol against r²SCAN+rVV10": {"on_each_member's_sign": {"agree": 2, "disagree": 0}, "on_each_pair's_order": {"agree": 1, "disagree": 0}, "mean_difference": 1.45, "mean_absolute_difference_in_changes_between_members_as_percent_of_their_mean_size": 25.0}, "LDA against r²SCAN+rVV10": {"on_each_member's_sign": {"agree": 2, "disagree": 0}, "on_each_pair's_order": {"agree": 1, "disagree": 0}, "mean_difference": -0.4, "mean_absolute_difference_as_percent_of_the_mean_size": 1.3, "mean_absolute_difference_in_changes_between_members_as_percent_of_their_mean_size": 30.0}}}, {"quantity": "the monoclinic phase's static permittivity normal to the film, with its long axis (when stress-free) along the film's normal and its twofold axis in the film's plane", "methods_and_checks": ["DFT, for one domain at 0 K, from structures that the learned potential PET-MAD proposed. Each functional has its own relaxations. Against measurements, the static permittivity of stress-free cells in r²SCAN+rVV10 had errors of −31 to +145% (8 values) in HfO2 and its alloys and −11 to +27% (6 values) in ZrO2 and its alloys."], "members": [{"member": "Hf0.5Zr0.5O2", "r²SCAN+rVV10": 16.5, "r²SCAN": 17.0, "PBEsol": 17.2, "LDA": 16.1}, {"member": "HfO2", "r²SCAN+rVV10": 15.7, "r²SCAN": 16.2, "PBEsol": 16.5, "LDA": 15.6}, {"member": "ZrO2", "r²SCAN+rVV10": 17.5, "r²SCAN": 18.1, "PBEsol": 18.1, "LDA": 16.9}], "agreement": {"margin": 0.2, "all methods": {"on_each_member's_sign": {"agree": 3, "disagree": 0}, "on_each_pair's_order": {"agree": 3, "disagree": 0}}, "r²SCAN against r²SCAN+rVV10": {"on_each_member's_sign": {"agree": 3, "disagree": 0}, "on_each_pair's_order": {"agree": 3, "disagree": 0}, "mean_difference": 0.533, "mean_absolute_difference_as_percent_of_the_mean_size": 3.2, "mean_absolute_difference_in_changes_between_members_as_percent_of_their_mean_size": 5.6}, "PBEsol against r²SCAN+rVV10": {"on_each_member's_sign": {"agree": 3, "disagree": 0}, "on_each_pair's_order": {"agree": 3, "disagree": 0}, "mean_difference": 0.7, "mean_absolute_difference_as_percent_of_the_mean_size": 4.2, "mean_absolute_difference_in_changes_between_members_as_percent_of_their_mean_size": 11.1}, "LDA against r²SCAN+rVV10": {"on_each_member's_sign": {"agree": 3, "disagree": 0}, "on_each_pair's_order": {"agree": 3, "disagree": 0}, "mean_difference": -0.367, "mean_absolute_difference_as_percent_of_the_mean_size": 2.2, "mean_absolute_difference_in_changes_between_members_as_percent_of_their_mean_size": 27.8}}}]}